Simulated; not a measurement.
{"formula": "Ag2SnSe2", "space_group": "R-3m", "property": "orbital make-up of the electronic states", "method": {"name": "r²SCAN, with Löwdin's projections of the states", "program": "our DFT code", "known_error": "In our tests on 61 crystals, our DFT code and VASP agreed within 0.05 eV on a centre and 1 point on a share nine times in ten, but another choice of orbitals often changes a share by 10 to 60% of itself, and typically moves a centre by 0.1 eV, or by 0.3 for an early metal's d and 0.7 for a metal's p."}, "notes": ["Our DFT code projects the states on free atoms' orbitals, made orthogonal by Löwdin's method, and our own script averages over energy, so counts and shares are approximate.", "A shell's centre is the mean energy of the middle 80% of its filled states, over all its element's atoms, and its marks are the means around their 10% and 90% points. Its count includes its share of the bonds, so a formally empty shell has one too.", "Energies are from the Fermi level, and states are counted down to −12 eV, or −17 for Sn 5s, Sn 5p and Se 4p. A shell may have gaps between its marks, so its centre is a mean and needn't be a level. Weight in a distant band can pull a mark far out, and the centre too.", "Densities of states are of both spins, and are converged to about 5%, except beside narrow peaks and in dips. Those at the Fermi level are averaged over about 0.1 eV, so beside a steep edge they take in its tail.", "The rest of the states lies in shells that aren't named, such as most elements' outer s, or in no orbital, as between the atoms. Most metals' empty p shells aren't projected on, so their neighbours' counts and shares take in part of that weight.", "These states are calculated without spin–orbit coupling, which would split Se 4p and Sn 5p.", "The remaining notes are on the crystal's structure and ground state.", "r²SCAN puts Cu's and Ag's filled d levels too high, so such a compound's gap is typically 0.6 to 1.1 eV too narrow, and can close."], "structure": {"cell": {"a": 4.238, "c": 22.061}, "sites": [["Ag", "6c", 0, 0, 0.2009], ["Sn", "3a", 0, 0, 0], ["Se", "6c", 0, 0, 0.4119]], "relaxed_in": "r²SCAN", "starting_structure": "a calculated one from the Alexandria database"}, "values": {"filled_shells": {"Ag 4d": {"electrons_per_atom": 9.8, "centre_eV": -4.64, "lower_mark_eV": -5.6, "upper_mark_eV": -3.3}, "Sn 5s": {"electrons_per_atom": 1.9, "centre_eV": -6.35, "lower_mark_eV": -9.0, "upper_mark_eV": -1.2}, "Sn 5p": {"electrons_per_atom": 1.7, "centre_eV": null, "lower_mark_eV": null, "upper_mark_eV": -1.8}, "Se 4p": {"electrons_per_atom": 4.7, "centre_eV": -3.51, "lower_mark_eV": -6.4, "upper_mark_eV": -1.3}}, "states_at_the_fermi_level_per_eV_per_atom": 0.093, "mean_states_per_eV_per_atom_in_ranges_from_the_fermi_level": {"−1.5 to 0 eV": 0.3, "−0.3 to 0 eV": 0.1, "0 to 0.3 eV": 0.079, "0 to 1.5 eV": 0.26}, "shares_at_the_fermi_level_percent": {"Se 4p": 46, "Sn 5s": 14, "Sn 5p": 12, "Ag 4d": 8, "the rest": 20}, "states_at_the_fermi_level_per_eV_per_atom_of_its_element": {"Ag 4d": 0.018, "Sn 5s": 0.064, "Sn 5p": 0.058, "Se 4p": 0.11}}, "ground_state": {"method": "r²SCAN", "program": "our DFT code", "energy_above_hull_meV_per_atom": 89, "magnetic_order": "none"}, "notes_on_the_results": {"notes": ["Part of Sn 5p lies far down, among the s bands, which pull its lower mark down to −13.2 eV, and can pull its centre too, which comes out at −4.85 eV, so neither is given as a value.", "Within 1.5 eV of the Fermi level the density of states, per eV and atom and averaged over about 0.1 eV, is highest (0.65) at −1.30 eV. Within 1.5 eV of the Fermi level it is lowest (0.067) at +0.10 eV."]}, "run_times": {"this_property": ["Our DFT code, r²SCAN single point with density of states (5 atoms, 10×10×10 k-mesh, 18×18×18 k-mesh for the density of states): 14 s on 16 vCPUs (AMD EPYC)."]}}